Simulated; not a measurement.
{"formula": "C4H12Cl4S2Sn", "space_group": "P2_1/c", "property": "refractive index and optical absorption", "method": {"name": "r²SCAN+rVV10 by independent particles, moved to HSE06's gap, without excitons, local fields, phonons or spin–orbit coupling", "program": "dft", "known_error": "In our tests on three crystals of molecules or rare-gas atoms the refractive index was 6 to 9% too high, partly because their relaxed cells are denser than the measured ones."}, "notes": ["The onsets rest on HSE06's gap, which is too narrow in such crystals, and leave out excitons, which lower a real edge and so take back much of that error, or reverse it. In our two tests, that gap lay 0.3 and 0.4 eV above the measured edge of absorption.", "The remaining notes are on the crystal's structure and ground state.", "In a crystal of molecules, the gap in r²SCAN+rVV10 was typically 35 to 45% narrower than by G₀W₀ in our tests."], "values": {"refractive_index_at_long_wavelengths": 1.78, "electronic_permittivity": 3.18, "refractive_index_at_589_nm": 1.82, "refractive_index_at_589_nm_by_polarisation": {"at 31° from c": 1.78, "at 59° from a": 1.84, "along b": 1.85}, "birefringence_at_long_wavelengths": 0.052, "birefringence_at_589_nm": 0.064, "abbe_number": 28, "onset_of_direct_absorption_at_1_per_μm_eV": 4.13, "onset_above_band_gap_eV": 0.3, "onset_of_direct_absorption_at_10_per_μm_eV": 4.4, "direct_absorption_at_589_nm_per_μm": 0, "efficiency_of_an_ideal_solar_cell_0.5_μm_thick_by_direct_absorption_percent": 0.0}, "structure": {"cell": {"a": 6.435, "b": 12.407, "c": 8.54, "beta": 117.6}, "sites": [["Sn", "2a", 0, 0, 0], ["C", "4e", 0.1184, 0.2288, 0.6204], ["C", "4e", 0.4533, 0.1335, 0.3536], ["H", "4e", -0.0009, 0.2545, 0.6711], ["H", "4e", 0.0197, 0.1997, 0.4854], ["H", "4e", 0.2366, 0.166, 0.7032], ["H", "4e", 0.3291, 0.1101, 0.401], ["H", "4e", 0.4224, 0.5689, 0.125], ["H", "4e", 0.4547, 0.7074, 0.0831], ["S", "4e", 0.2989, 0.1603, 0.1197], ["Cl", "4e", 0.138, 0.5407, 0.2844], ["Cl", "4e", 0.2898, 0.6225, 0.71]], "relaxed_in": "r²SCAN+rVV10", "starting_structure": "a measured one from the Crystallography Open Database"}, "ground_state": {"method": "r²SCAN+rVV10", "program": "dft", "energy_above_hull_meV_per_atom": 0, "magnetic_order": "none"}, "notes_on_the_results": {"notes": ["Every transition is moved up by 0.74 eV, which makes the least direct gap 3.83 eV, as in HSE06. That is also its band gap.", "The transition across r²SCAN+rVV10's least direct gap, at Γ, is forbidden or nearly so: its Kane energy 2|p|²/m is under 0.01 eV. The first transition at that point whose mean Kane energy is 1 eV or more lies 2.93 eV higher.", "Direct absorption that is under 1 per μm, but can still matter in a thick piece, begins at the least direct gap of 3.83 eV.", "Some polarisation reaches 1 per μm at 4.11 eV, and at 4.40 eV all of them do, a spread of 0.30 eV. The first polarisation lies along b and the last at 3° from c, 90° apart.", "Up to 11 eV, the mean ε₂, smoothed by 0.1 eV, has peaks of 1.6 at 4.6 eV, 3.7 at 7.5 eV, 3.8 at 8.6 eV and 4.0 at 9.7 eV."]}, "run_times": {"this_property": ["HSE06 single point with band energies (46 atoms, 12 k-points, bands at 7 k-points): 31 s on 32 vCPUs (AMD EPYC).", "r²SCAN+rVV10 single point with independent-particle optics (46 atoms, 40 k-points, 214 bands, k·p interpolation between the k-points): 67 s on 16 vCPUs (Intel Xeon).", "r²SCAN+rVV10 single point with independent-particle optics (46 atoms, 40 k-points, 1 k-point for the optics, 70 empty bands): 20 s on 16 vCPUs (AMD EPYC).", "Together these used 40 vCPU-minutes."]}}